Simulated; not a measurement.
{"formula": "CuZnGe2O6", "space_group": "C2/c", "property": "effective masses", "method": {"name": "r²SCAN without spin–orbit coupling or phonons, as the bare bands' conductivity masses, averaged over each edge's carriers at 300 K", "program": "The DFT code and BoltzTraP2 26.3.1"}, "notes": ["A carrier's mass is the harmonic mean over directions.", "The distance to the next band is the least at one k-point, among the states within 0.1 eV of the edge.", "The moments are held in their order, which a real crystal may have lost at 300 K. Another order, even of nearly the same energy, can halve or double a heavy mass.", "Coordinates of k are in the reciprocal axes of the conventional cell.", "The remaining notes are on the crystal's structure and ground state.", "r²SCAN can choose the wrong magnetic order, or give one to a crystal that really has none."], "caution": "Some of these results are doubtful; see the notes after them.", "values": {"electron_mass_mₑ": 7.0, "electron_masses_by_direction_mₑ": {"at 24° from [101]": 4.9, "along b": 6.6, "at 11° from [10−1]": 14}, "electron_density_of_states_mass_mₑ": 8.1, "effective_density_of_conduction_states_at_300_K_per_cm3": 5.8e+20, "conduction_bottom_at": "zone-boundary point k = (0, 0, 0.5)", "distance_to_the_next_conduction_band_of_its_spin_eV": 1.15, "hole_mass_mₑ": 4.6, "hole_masses_by_direction_mₑ": {"at 17° from a": 3.0, "along b": 3.5, "at 17° from the normal to the ab plane": 36}, "hole_density_of_states_mass_mₑ": 5.1, "effective_density_of_valence_states_at_300_K_per_cm3": 2.9e+20, "valence_top_at": "zone-boundary point k = (1, 0, 0)", "distance_to_the_next_valence_band_of_its_spin_eV": 0.5}, "structure": {"cell": {"a": 9.796, "b": 9.076, "c": 5.167, "beta": 104.24}, "sites": [["Cu", "4e", 0, 0.267, 0.25], ["Zn", "4e", 0, 0.9072, 0.25], ["Ge", "8f", 0.199, 0.4073, 0.7714], ["O", "8f", 0.1173, 0.0897, 0.1347], ["O", "8f", 0.1156, 0.2543, 0.6049], ["O", "8f", 0.14, 0.434, 1.0692]], "relaxed_in": "r²SCAN", "starting_structure": "a calculated one from the Alexandria database"}, "ground_state": {"method": "r²SCAN", "program": "dft", "energy_above_hull_meV_per_atom": 54, "magnetic_order": "antiferromagnetic"}, "notes_on_the_results": {"notes": ["HSE06 puts the conduction bottom at Γ, so the electrons' masses may differ from these.", "The gap of these bands, 1.16 eV, is well under HSE06's, 3.67, but HSE06 can overstate the gaps of such compounds, so either may be the nearer.", "The remaining notes are on the crystal's structure and ground state.", "Without a U, the gap in r²SCAN of a compound with moments on an open d shell can be several times too narrow."], "on_the_method": {"known_error": "We have no test on magnets or on bands as narrow as its electrons' and holes', whose masses depend strongly on the functional, and whose real carriers often hop as small polarons."}}, "run_times": {"this_property": ["r²SCAN single point with band energies, 5 runs (20 atoms, 180 k-points, spin-polarised): from 25 s (bands at 1 k-point) to 1.9 min (bands at 320 k-points) on 16 vCPUs (AMD EPYC), summing to 5.9 min.", "BoltzTraP2, band interpolation and Boltzmann transport (20 atoms, 4 bands, 330 irreducible k-points): 4 s on 4 vCPUs (Intel Xeon).", "Together these used 95 vCPU-minutes."]}}